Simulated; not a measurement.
{"formula": "Sr2Ag7", "space_group": "R-3m", "property": "orbital make-up of the electronic states", "method": {"name": "r²SCAN, with Löwdin's projections of the states", "program": "our DFT code", "known_error": "In our tests on 61 crystals, our DFT code and VASP agreed within 0.05 eV on a centre and 1 point on a share nine times in ten, but another choice of orbitals often changes a share by 10 to 60% of itself, and typically moves a centre by 0.1 eV, or by 0.3 for an early metal's d and 0.7 for a metal's p."}, "notes": ["Our DFT code projects the states on free atoms' orbitals, made orthogonal by Löwdin's method, and our own script averages over energy, so counts and shares are approximate.", "A shell's centre is the mean energy of the middle 80% of its filled states, over all its element's atoms, and its marks are the means around their 10% and 90% points. Its count includes its share of the bonds, so a formally empty shell has one too.", "Energies are from the Fermi level, and states are counted down to −12 eV. A shell may have gaps between its marks, so its centre is a mean and needn't be a level. Weight in a distant band can pull a mark far out, and the centre too.", "Densities of states are of both spins, and are converged to about 5%, except beside narrow peaks and in dips. Those at the Fermi level are averaged over about 0.1 eV, so beside a steep edge they take in its tail.", "The empty d shell of Sr is projected on for the shares, and not for the counts.", "The d shell of Sr is wide enough to take in part of the neighbours' states, so its weight at the Fermi level can be too high."], "caution": "Some of these results are doubtful; see the notes after them.", "structure": {"cell": {"a": 5.772, "c": 41.826}, "sites": [["Sr", "6c", 0, 0, 0.3514], ["Sr", "6c", 0, 0, 0.4486], ["Ag", "3a", 0, 0, 0], ["Ag", "6c", 0, 0, 0.1119], ["Ag", "6c", 0, 0, 0.2218], ["Ag", "9d", 0.5, 0, 0.5], ["Ag", "18h", 0.1661, 0.8339, 0.7234]], "relaxed_in": "r²SCAN", "starting_structure": "a calculated one from the Alexandria database"}, "values": {"filled_shells": {"Ag 4d": {"electrons_per_atom": 9.9, "centre_eV": -4.96, "lower_mark_eV": -6.0, "upper_mark_eV": -3.9}}, "states_at_the_fermi_level_per_eV_per_atom": 0.48, "mean_states_per_eV_per_atom_in_ranges_from_the_fermi_level": {"−1.5 to 0 eV": 0.29, "−0.3 to 0 eV": 0.36, "0 to 0.3 eV": 0.46, "0 to 1.5 eV": 0.49}, "shares_at_the_fermi_level_percent": {"Sr 4d": 36, "Ag 4d": 10, "the rest": 54}, "states_at_the_fermi_level_per_eV_per_atom_of_its_element": {"Sr 4d": 0.78, "Ag 4d": 0.061}}, "ground_state": {"method": "r²SCAN", "program": "our DFT code", "energy_above_hull_meV_per_atom": 22, "magnetic_order": "none"}, "notes_on_the_results": {"notes": ["Within 1.5 eV of the Fermi level the density of states, per eV and atom and averaged over about 0.1 eV, is highest (0.57) at +0.85 eV. Within 1.5 eV of the Fermi level it is lowest (0.22) at the lower end of that range.", "The rest of the states lies in shells that aren't named, such as most elements' outer s, or in no orbital, as between the atoms. At the Fermi level it is so large that the named shells are a poor description. Most metals' empty p shells aren't projected on, so their neighbours' counts and shares take in part of that weight."]}, "run_times": {"this_property": ["Our DFT code, r²SCAN single point with density of states, 2 runs (18 atoms, 7×7×7 k-mesh, 13×13×13 k-mesh for the density of states): 93 s to 2.4 min each on 16 vCPUs (Intel Xeon).", "Of these, the runs added for the analysis of the shells (methods run: r²SCAN) used 25 vCPU-minutes.", "Of these, the runs added for the analysis of the Fermi level (methods run: r²SCAN) used 38 vCPU-minutes.", "A calculation may also rest on runs that weren't added for it."]}}